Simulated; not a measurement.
{"formula": "Ho2O2S", "space_group": "P-3m1", "property": "Seebeck coefficient against doping and temperature", "of": {"carriers": "holes"}, "method": {"name": "Boltzmann equation at a constant relaxation time, on HSE06's bands without spin–orbit coupling, as our own script fitted them to its levels and r²SCAN's", "program": "Our DFT code and BoltzTraP2 26.3.1", "known_error": "In our only tests with gaps over 1 eV in r²SCAN, on three oxides and TiCoSb, whose gaps reach 2.2 eV, it fell short of all 14 measured coefficients, typically by a third. Those tests were with spin–orbit coupling."}, "notes": ["BoltzTraP2 interpolated the bands from 184 k-points that symmetry leaves distinct, and misses further points near the edges by about 1 meV.", "Each mass is that of one parabolic band with as many holes and the same conductivity or Seebeck coefficient.", "The values without an axis are for grains of all orientations side by side.", "While one sign of carrier conducts, the coefficient depends on how the relaxation time changes with energy, and not on its length. The second set of values has scattering in proportion to the density of states, which in doped crystals missed measurements by more, nearly always falling short, and sometimes had the wrong sign.", "The highest power factor is sought among the dopings of 10¹⁷ to 10²¹ per cm³ that give the coefficient the carriers' own sign, and leave the Fermi level within 0.5 eV of the gap.", "Doping only moves the Fermi level in the static crystal's bands, which is crude at 10²¹ per cm³. Phonon drag and polarons are left out, and whether the crystal can be so doped or so heated isn't calculated.", "The remaining notes are on the crystal's structure and ground state.", "Ho is calculated as trivalent, with its 4f electrons held in the core, so their moment and levels are left out. Its PAW file is pslibrary's, regenerated with an added f projector that was set by agreement with VASP.", "The gap in r²SCAN is usually too narrow, but the 4f levels that are left out, above all Pr's and Tb's, can really lie inside a wide gap, and make the real one narrower still."], "caution": "Some of these results are doubtful; see the notes after them.", "structure": {"cell": {"a": 3.761, "c": 6.551}, "sites": [["Ho", "2d", "1/3", "2/3", 0.2834], ["O", "2d", "1/3", "2/3", 0.6289], ["S", "1a", 0, 0, 0]], "relaxed_in": "r²SCAN", "starting_structure": "a calculated one from the Materials Project"}, "values": {"net_doping_per_cm3": [1e+18, 1e+19, 1e+20, 1e+21], "seebeck_coefficient_microvolt_per_K": {"300 K": [616, 418, 224, 58], "600 K": [687, 489, 292, 105], "900 K": [726, 528, 330, 138]}, "seebeck_coefficient_with_scattering_by_density_of_states_microvolt_per_K": {"300 K": [576, 378, 189, 47], "600 K": [658, 460, 264, 88], "900 K": [700, 502, 305, 117]}, "seebeck_coefficient_by_axis_microvolt_per_K": {"a": {"300 K": [618, 420, 225, 59], "600 K": [689, 490, 293, 106], "900 K": [727, 528, 331, 138]}, "c": {"300 K": [590, 392, 198, 44], "600 K": [662, 463, 267, 95], "900 K": [712, 514, 317, 141]}}, "conductivity_over_relaxation_time_1e18_per_ohm_m_s": {"300 K": [0.029, 0.29, 2.9, 27], "600 K": [0.028, 0.28, 2.8, 25], "900 K": [0.026, 0.26, 2.6, 24]}, "conductivity_over_relaxation_time_by_axis_1e18_per_ohm_m_s": {"a": {"300 K": [0.041, 0.41, 4.2, 39], "600 K": [0.04, 0.4, 4.0, 37], "900 K": [0.037, 0.37, 3.7, 34]}, "c": {"300 K": [0.0052, 0.052, 0.49, 3.0], "600 K": [0.004, 0.04, 0.38, 2.9], "900 K": [0.0034, 0.034, 0.33, 2.8]}}, "fermi_level_below_the_valence_band_top_eV": {"300 K": [-0.12, -0.06, 0.01, 0.14], "600 K": [-0.29, -0.17, -0.05, 0.13], "900 K": [-0.49, -0.31, -0.12, 0.11]}, "conductivity_mass_in_electron_masses": {"300 K": [0.96, 0.96, 0.96, 1.0], "600 K": [1.0, 1.0, 1.0, 1.1], "900 K": [1.1, 1.1, 1.1, 1.2]}, "seebeck_mass_in_electron_masses": {"300 K": [2.6, 2.6, 2.5, 2.0], "600 K": [2.2, 2.2, 2.2, 1.9], "900 K": [2.0, 2.0, 2.0, 1.8]}, "highest_power_factor_over_relaxation_time_1e10_W_per_m_K2_s": {"300 K": 17, "600 K": 34, "900 K": 48}, "doping_at_that_power_factor_per_cm3": {"300 K": 3e+20, "600 K": 4e+20, "900 K": 7e+20}, "seebeck_coefficient_at_that_power_factor_microvolt_per_K": {"300 K": 151, "600 K": 167, "900 K": 172}, "gap_of_these_bands_eV": 4.12}, "ground_state": {"method": "r²SCAN", "program": "our DFT code", "energy_above_hull_meV_per_atom": 0, "magnetic_order_without_4f_moments": "none"}, "notes_on_the_results": {"notes": ["The bands are r²SCAN's, corrected by a fit to HSE06's own levels at 60 k-points. Near the edges the fit misses a point that is left out of it by about 2 meV, on average.", "The bands have a gap of 4.12 eV, against a gap of 3.41 eV in r²SCAN. The 4f electrons of Ho are held in the core. That leaves out their moments, which would scatter the carriers, and their levels, which may lie in the gap and trap them.", "Within 0.3 eV of their top, the valence bands have maxima at A (one valley, shared by 2 bands). Valleys with a barrier of under 15 meV between them count as one.", "These bands leave out spin–orbit coupling, which our DFT code can't give with the PAW files that we made to hold 4f in the core. It would change the coefficient wherever it splits or moves a band's edge, and may well split the holes', which several bands share. In VASP's r²SCAN, the bands have a gap of 3.35 eV with it, and a gap of 3.42 eV without.", "The remaining notes are on the crystal's structure and ground state.", "Learned potentials relaxed some other structures of this formula and put them higher, and DFT didn't calculate them, so one may still be lower."]}, "run_times": {"this_property": ["Our DFT code, r²SCAN single point with band energies, 5 runs (5 atoms, 144 k-points): from 5 s (bands at 35 k-points) to 9 s (bands at 100 k-points) on 4 vCPUs (AMD EPYC), summing to 36 s.", "Gaussian-process model of a hybrid's correction to the bands, 3 runs: 1 s each on 4 vCPUs (AMD EPYC), summing to 3 s.", "Our DFT code, HSE06 single point with band energies, 2 runs (5 atoms, 75 k-points, light settings): 58 s (bands at 20 k-points) and 97 s (bands at 28 k-points) on 16 vCPUs (AMD EPYC).", "BoltzTraP2, band interpolation and Boltzmann transport (5 atoms, 4 bands, 184 irreducible k-points): 10 s on 4 vCPUs (AMD EPYC).", "BoltzTraP2, band interpolation and search for valleys (5 atoms, 4 bands, 184 irreducible k-points): 5 s on 4 vCPUs (AMD EPYC).", "Together these used 45 vCPU-minutes."]}}